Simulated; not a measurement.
{"formula": "TaFe4In", "space_group": "F-43m", "property": "magnetic moments under pressure", "method": {"name": "r²SCAN, from cells of slightly less and more volume with the shape and atoms relaxed, at 0 K", "program": "dft", "known_error": "In our tests of r²SCAN on three strongly magnetic metals, the net moment's fall with pressure was within 12% of the measured one in two of them, but three times too small in YFe₂, and in 29 crystals whose d ln m/d ln V was 1 or more, another meta-GGA found no magnetic order in half, and typically differed by a factor of two in the rest."}, "notes": ["The values leave out spin–orbit coupling.", "The remaining notes are on the crystal's structure and ground state.", "r²SCAN puts the magnetic metals Cr, Fe and Co too low in energy beside many of their compounds, so one that has been made can seem unstable, most of all where that element is among its competing phases.", "The magnetic orders were compared without spin–orbit coupling, which is strong on Ta, and can change which is lowest.", "r²SCAN can give a metal moments that are too large, or that the real one lacks, and can choose the wrong order."], "values": {"log_moment_slope_with_log_volume": 1.11, "hydrostatic_bulk_modulus_GPa": 164}, "structure": {"cell": {"a": 6.918}, "sites": [["Ta", "4a", 0, 0, 0], ["Fe", "16e", 0.6253, 0.6253, 0.6253], ["In", "4c", 0.25, 0.25, 0.25]], "relaxed_in": "r²SCAN", "starting_structure": "a calculated one from the Alexandria database"}, "ground_state": {"method": "r²SCAN", "program": "dft", "energy_above_hull_meV_per_atom": 36, "magnetic_order": "ferrimagnetic"}, "notes_on_the_results": {"notes": ["With 2% less and more volume (steps of 0.02 in ln V), and the shape and atoms relaxed, in the same magnetic order, the pressure changes by +3.44 and −3.12 GPa, which is a bulk modulus of 164 GPa.", "The integral of the spin density's size, which is 1.96 μB per atom, changes by −2.25% when squeezed and by +2.21% when stretched, so d ln m/d ln V is 1.11. The net moment changes by −0.085 and +0.086 μB per formula unit."]}, "run_times": {"this_property": ["r²SCAN relaxation in a fixed cell, 3 runs (6 atoms, 10×10×10 k-mesh, spin-polarised, 3 steps): 11 to 16 s each on 16 vCPUs (Intel Xeon), summing to 39 s."]}}